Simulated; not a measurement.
{"formula": "VSi2", "space_group": "P6_422", "property": "sound speeds, the Debye temperature, and rough estimates of the thermal conductivity", "method": {"name": "Christoffel's equation for sound, starting from the crystal as relaxed in r²SCAN+rVV10", "program": "dft", "run_in": "r²SCAN+rVV10", "by_quantity": ["Debye temperature, longitudinal speed of sound, transverse speed of sound: r²SCAN+rVV10, from the elastic constants"], "in_general": "The elastic constants, from strained cells in the ground state's own method, give the speeds and the Debye temperature. Cahill's model gives the conductivity of a glass, and Slack's formula a rough one for the crystal, with no scattering calculated and the anharmonicity guessed from Poisson's ratio. In our test on 51 measured crystals, with r²SCAN's elastic constants, Slack's was typically off by a factor of 2.6, either way. The ground state's own program gives the stresses. Our own scripts fit the elastic constants to them, and apply the published formulas."}, "values": {"longitudinal_sound_speed_of_a_polycrystal_in_km/s": 9.28, "shear_sound_speed_of_a_polycrystal_in_km/s": 5.88, "Debye_mean_of_the_sound_speeds_in_km/s": 6.46, "highest_sound_speed_in_any_direction_in_km/s": 9.96, "lowest_sound_speed_in_any_direction_in_km/s": 5.55, "acoustic_impedance_of_a_polycrystal_in_MRayl": 44.3, "Debye_temperature_from_the_elastic_constants_in_K": 831, "least_lattice_thermal_conductivity_at_300_K_by_Cahill's_model_in_W/(m_K)": 1.51, "lattice_thermal_conductivity_at_300_K_by_Slack's_formula_in_W/(m_K)": null}, "structure": {"cell": {"a": 4.523, "c": 6.318}, "sites": [["V", "3c", 0.5, 0, 0], ["Si", "6i", 0.1627, 0.3254, 0]], "relaxed_in": "r²SCAN+rVV10", "starting_structure": "a measured one from the Crystallography Open Database"}, "notes_on_the_results": {"notes": ["Sound, from the elastic constants by the DFT code's r²SCAN+rVV10: in a polycrystal 9.28 km/s lengthwise and 5.88 in shear, from a bulk modulus of 191 GPa, a shear modulus of 165 GPa and a density of 4.77 g/cm³. Its acoustic impedance is 44.3 MRayl.", "The three waves' speeds in km/s are 9.28, 6.08 and 5.55 along a; 9.96, 5.55 and 5.55 along c. Over all directions they range from 5.55 to 9.96.", "Debye temperature: 831 K, from a mean speed of 6.46 km/s, which is over the single crystal's directions and weights the slowest waves most.", "Cahill's model gives 1.51 W/(m K) at 300 K for the conductivity that its lattice would have as a glass, which is roughly the least that it could have.", "In r²SCAN+rVV10 it is a metal, whose electrons carry and scatter heat, so Slack's estimate is left out."]}, "run_times": {"this_calculation": ["r²SCAN+rVV10 relaxation in a fixed cell for the elastic constants, 6 runs (9 atoms, 2,475 k-points, spin-polarised): from 50 s (3 steps) to 8.2 min (5 steps) on 16 vCPUs, summing to 20 min."]}}